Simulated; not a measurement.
{"formula": "NbCo4Ga", "space_group": "F-43m", "property": "optical response and colour of a metal", "method": {"name": "r²SCAN", "program": "dft", "known_error": "In our tests on 21 metals, its reflectance near 633 nm missed the measured one by 4 percentage points in the median, but by 19 to 28 in copper, TiN and AuAl₂, and in an earlier test by 38 in VN."}, "notes": ["The spectrum is that of independent particles, without local fields or spin–orbit coupling. The free electrons' damping isn't calculated, but taken as 0.1 eV. The transitions between bands are smeared by 0.1 eV, and their lifetimes, which would smooth peaks and dips, are left out.", "A reflectance is a flat surface's at normal incidence, and the colour is that of its mirror reflection in daylight. They and ε are means over polarisations. The film is free-standing and has that mean ε, and the sunlight is AM1.5G. The sphere is far smaller than the wavelength, and a value for a range is a mean over photon energy. The dip is the lowest clear local minimum from 390 to 750 nm, and its place is only rough.", "These are the figures of the magnetic order that is given, and can change much with that order. The plasma energy and colour can be far off if the moments are false.", "The lowest plasmon is taken as the first energy at which ε₁ rises through zero with an ε₂ under 2, or under 5 if that zero is sharp. The strongest peak of energy loss can lie far higher. Over 8 eV ε₁ often grazes zero, so the plasmon can be many eV wide, and another zero could have counted. Its energy hasn't been tested against measurement.", "The remaining notes are on the crystal's structure and ground state.", "r²SCAN puts the magnetic metals Cr, Fe and Co too low in energy beside many of their compounds, so one that has been made can seem unstable, most of all where that element is among its competing phases.", "r²SCAN can give a metal moments that are too large, or that the real one lacks, and can choose the wrong order."], "values": {"unscreened_plasma_energy_of_free_electrons_eV": 2.63, "lowest_plasmon_eV": 16.88, "interband_onset_eV": null, "reflectance_percent": {"450 nm": 55, "550 nm": 57, "633 nm": 60, "650 nm": 61}, "permittivity_at_633_nm": {"ε1": -3.8, "ε2": 24}, "dip_in_reflectance": {"wavelength_nm": 490, "reflectance_percent": 50}, "interband_ε2": {"0.5 eV": 77, "0.75 eV": 79, "1 eV": 74, "1.25 eV": 46, "1.5 eV": 37, "2 eV": 23, "3 eV": 23, "5 eV": 10}, "plasmonic_quality_−ε1/ε2_at_633_nm": 0.16, "colour_CIELAB": {"L*": 80, "a*": 3, "b*": 2, "C*": 3}, "sunlight_absorbed_by_an_opaque_piece_percent": 37, "daylight_through_a_10_nm_film_percent": 20, "absorption_of_a_small_sphere_in_water_um2_per_um3": {"400 to 700 nm": 11, "700 to 1350 nm": 3.5}, "mean_interband_ε2_from_800_to_2500_nm": 62}, "structure": {"cell": {"a": 6.693}, "sites": [["Nb", "4a", 0, 0, 0], ["Co", "16e", 0.6251, 0.6251, 0.6251], ["Ga", "4c", 0.25, 0.25, 0.25]], "relaxed_in": "r²SCAN", "starting_structure": "a calculated one from the Alexandria database"}, "ground_state": {"method": "r²SCAN", "program": "dft", "energy_above_hull_meV_per_atom": 166, "magnetic_order": "ferromagnetic"}, "notes_on_the_results": {"notes": ["The mean ε₁ first rises through zero at 0.27 eV, but with an ε₂ of 124 that is too damped to count as a plasmon. The lowest zero that is sharp, or has little loss, is the plasmon at 16.88 eV.", "Up to 8 eV, the mean ε₂ of the transitions between bands has local peaks of 24 at 2.8 eV and 6.0 at 7.0 eV. It is already over 1 at 0.3 eV, the lowest energy that is looked at, so no onset is given. A clear window, in which it stays under 1 just above the plasmon, is looked for only where the plasmon lies under 5 eV.", "Between 0.5 and 5 eV, a small sphere of it in water absorbs with its most prominent peak at 2.44 eV, where its cross-section for each volume is 14 μm² per μm³ and ε is 0.22 + 18i. By 5 eV that cross-section has risen further, to 52. The sphere's plasmon needs ε₁ near −3.5 and a small ε₂."]}, "run_times": {"this_property": ["r²SCAN single point with independent-particle optics (6 atoms, 12×12×12 k-mesh, 102 bands, k·p interpolation between the k-points, spin-polarised): 3.1 min on 4 vCPUs (Intel Xeon)."]}}